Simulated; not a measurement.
{"formula": "Sr2AgPuO6", "space_group": "C2/m", "property": "electric field gradients and quadrupole couplings", "method": {"name": "r²SCAN+U (U = 1 eV on Pu)", "program": "dft", "known_error": "In our tests on 74 crystals, none a known magnet or with a U, 83 quadrupole couplings lay typically 10% from the measured ones, but small ones can be far off, and in four salts with nearly degenerate d orbitals Fe's Mössbauer splittings were mostly 1.6 to 3 times too large."}, "notes": ["The gradients are for atoms at rest. Vzz is the tensor's principal value of largest size. A coupling is the size of eQVzz/h, for the isotope's tabulated quadrupole moment Q (Stone, IAEA, INDC(NDS)-0833, 2021). A site's number counts its element's sites in the structure's order.", "Spin–orbit coupling is left out, which can move the gradients at and beside Pu. In our tests it moved some heavy elements' by next to nothing, and Bi's in Bi₂Se₃ by over half.", "The gradients are those of the magnetic state, whose order, uneven filling of the orbitals or slight distortion can give a site a gradient or an asymmetry that the structure's symmetry forbids. Where it makes a site's atoms differ, the largest is given. An NQR line leaves out the hyperfine field of that order, which would split it.", "The remaining notes are on the crystal's structure and ground state.", "With spin–orbit coupling a gap in r²SCAN+U is usually too narrow, so it needn't be nearer the real one than the gap without.", "r²SCAN+U can choose the wrong magnetic order, or give one to a crystal that really has none."], "caution": "Some of these results are doubtful; see the notes after them.", "values": {"sites": {"Ag": {"Vzz_1e21_V_per_m2": 4.55, "asymmetry": 0.85}, "Sr": {"Vzz_1e21_V_per_m2": -5.58, "asymmetry": 0.56, "isotope": "87Sr", "quadrupole_coupling_size_MHz": 41.2, "highest_NQR_line_MHz": 6.68}, "Pu": {"Vzz_1e21_V_per_m2": null}, "O1": {"Vzz_1e21_V_per_m2": 5.49, "asymmetry": 0.27, "Vzz_axis": "towards a neighbouring Pu", "isotope": "17O", "quadrupole_coupling_size_MHz": 3.4, "highest_NQR_line_MHz": 1.0}, "O2": {"Vzz_1e21_V_per_m2": 5.6, "asymmetry": 0.02, "Vzz_axis": "towards a neighbouring Pu", "isotope": "17O", "quadrupole_coupling_size_MHz": 3.46, "highest_NQR_line_MHz": 1.04}}}, "structure": {"cell": {"a": 10.367, "b": 5.838, "c": 6.003, "beta": 124.15}, "sites": [["Ag", "2a", 0, 0, 0], ["Sr", "4i", 0.2504, 0, 0.7312], ["Pu", "2d", 0, 0.5, 0.5], ["O", "4i", 0.2826, 0, 0.173], ["O", "8j", 0.064, 0.2607, 0.3372]], "relaxed_in": "r²SCAN+U (U = 1 eV on Pu)", "starting_structure": "a calculated one from the Alexandria database"}, "ground_state": {"method": "r²SCAN+U", "program": "dft", "energy_above_hull_meV_per_atom": 59, "magnetic_order": "antiferromagnetic"}, "notes_on_the_results": {"notes": ["In 10²¹ V/m², Vzz comes out as −16.8 (asymmetry 0.46) at Pu. That isn't given as a value, since the f shell may be partly filled, and this calculation can't be relied on for which of its orbitals are filled.", "By Löwdin's projections, O1's p orbital along the axis of Vzz holds 1.49 electrons, and the two across it 1.64 each on average; O2's p orbital along the axis of Vzz holds 1.50 electrons, and the two across it 1.65 each on average. These counts move charge from anions to cations, so they compare only between sites with like neighbours, and to about 0.03 electron. In our tests an imbalance of under 0.2 electron followed the gradient poorly.", "Where the asymmetry is near 1, Vzz's sign and axis say little.", "The remaining notes are on the crystal's structure and ground state.", "The ground state's moments on plutonium are the spins alone, without the orbital moments that spin–orbit coupling brings. The real moments on plutonium, and their order, may be quite different, or they may vanish.", "The electrons with a U may settle in several states, and this is the lowest that a search found in this cell."]}, "run_times": {"this_property": ["r²SCAN+U single point with electric field gradients (20 atoms, 144 k-points, spin-polarised): 88 s on 16 vCPUs (Intel Xeon).", "r²SCAN+U single point (20 atoms, 144 k-points, spin-polarised): 1.7 min on 16 vCPUs (Intel Xeon).", "Together these used 51 vCPU-minutes."]}}